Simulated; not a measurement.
{"formula": "TlBrO4", "space_group": "Pnma", "property": "refractive index and optical absorption", "method": {"name": "r²SCAN by independent particles, moved to HSE06's gap, without excitons, local fields, phonons or spin–orbit coupling", "program": "dft", "known_error": "In our tests on 54 crystals with direct gaps over 1.2 eV, it missed the refractive index measured below the gap by 3% on average, while Abbe numbers were about a quarter too high, and absorption near the edge was often only half the measured."}, "notes": ["If p, d or f levels of Tl form a band edge, spin–orbit coupling mixes them, which can brighten a weak or forbidden transition, though not one that parity forbids, and can shrink the spread between polarisations.", "In our tests on five halides of Tl or Pb, HSE06's gap with the coupling was 0.4 to 1.0 eV narrower than the measured one.", "Coordinates of k are in the reciprocal axes of the conventional cell.", "The remaining notes are on the crystal's structure and ground state.", "The gap in r²SCAN is typically 20 to 30% too narrow, by our tests."], "caution": "Some of these results are doubtful; see the notes after them.", "structure": {"cell": {"a": 9.224, "b": 6.049, "c": 7.655}, "sites": [["Tl", "4c", 0.1764, 0.25, 0.1662], ["Br", "4c", 0.0744, 0.25, 0.6842], ["O", "4c", 0.2127, 0.25, 0.5528], ["O", "4c", 0.4239, 0.25, 0.925], ["O", "8d", 0.0823, 0.0318, 0.8089]], "relaxed_in": "r²SCAN", "starting_structure": "a calculated one from the Open Quantum Materials Database"}, "values": {"refractive_index_at_long_wavelengths": 1.84, "electronic_permittivity": 3.38, "refractive_index_at_589_nm": 1.87, "refractive_index_at_589_nm_by_polarisation": {"along a": 1.89, "along b": 1.86, "along c": 1.87}, "birefringence_at_long_wavelengths": 0.03, "birefringence_at_589_nm": 0.034, "abbe_number": 33, "onset_of_direct_absorption_at_1_per_μm_eV": 4.94, "onset_above_band_gap_eV": 0.14, "onset_of_direct_absorption_at_10_per_μm_eV": 5.23, "direct_absorption_at_589_nm_per_μm": 0, "efficiency_of_an_ideal_solar_cell_0.5_μm_thick_by_direct_absorption_percent": 0.0}, "ground_state": {"method": "r²SCAN", "program": "dft", "energy_above_hull_meV_per_atom": 342, "magnetic_order": "none"}, "notes_on_the_results": {"notes": ["Every transition is moved up by 1.00 eV, which makes the least direct gap 4.94 eV, as in HSE06. The band gap in HSE06 is 4.80 eV, and without phonons nothing is absorbed between the two.", "The transition across r²SCAN's least direct gap, at a point near k = (0.17, 0, 0), is weak: its Kane energy 2|p|²/m is 0.83 eV, as a mean over polarisations (2.5 along a, 0.00 along b and 0.00 along c). The first transition at that point whose mean Kane energy is 1 eV or more lies 1.73 eV higher.", "Some polarisation reaches 1 per μm at 4.94 eV, and at 5.20 eV all of them do, a spread of 0.27 eV. By axis, it is first reached at 4.94 eV along a, 5.20 eV along b and 5.14 eV along c.", "Up to 12 eV, the mean ε₂, smoothed by 0.1 eV, has 5 peaks, of which the lowest in energy and the most prominent are 2.5 at 5.6 eV, 4.6 at 8.0 eV, 5.4 at 9.2 eV and 2.8 at 11.7 eV.", "Spin–orbit coupling, which is left out, narrows the least direct gap by 0.06 eV, and may move the onsets by as much.", "The onsets share the error of HSE06's gap. In our tests on crystals other than halides to which it gave 4 to 6 eV, HSE06 missed 14 measured band gaps by 0.4 eV on average, nearly always too narrow, and 28 edges of absorption by as much, either way."]}, "run_times": {"this_property": ["HSE06 single point with band energies (24 atoms, 18 k-points, bands at 9 k-points): 22 s on 16 vCPUs (AMD EPYC).", "r²SCAN single point with independent-particle optics (24 atoms, 54 k-points, 173 bands, k·p interpolation between the k-points): 88 s on 4 vCPUs (AMD EPYC).", "r²SCAN single point with independent-particle optics (24 atoms, 54 k-points, 1 k-point for the optics, 46 empty bands): 33 s on 4 vCPUs (AMD EPYC).", "Together these used 14 vCPU-minutes."]}}